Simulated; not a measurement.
{"formula": "Yb2SI2", "space_group": "R-3m", "property": "refractive index and optical absorption", "method": {"name": "r²SCAN+rVV10 by independent particles, moved to HSE06's gap, without excitons, local fields, phonons or spin–orbit coupling", "program": "dft", "known_error": "We have no test on compounds of ytterbium, and in our tests on 54 other crystals with direct gaps over 1.2 eV, it missed the refractive index measured below the gap by 3% on average."}, "notes": ["The onsets share the error of HSE06's gap. In our tests on two compounds of divalent ytterbium, HSE06's gap without spin–orbit coupling was 0.3 and 0.85 eV narrower than the measured one.", "HSE06 puts ytterbium's filled 4f levels too high, so a gap that starts from them is too narrow, and far too narrow with the coupling.", "Coordinates of k are in the reciprocal axes of the conventional cell.", "The remaining notes are on the crystal's structure and ground state.", "r²SCAN binds trivalent Yb too weakly, by about 0.6 eV for each Yb atom beyond its usual error, and divalent YbCl₂ by 0.4, in our tests against measurement.", "r²SCAN puts ytterbium's filled 4f states too high, so the real gap may be much wider than r²SCAN's.", "With spin–orbit coupling a gap in r²SCAN+rVV10 is usually too narrow, so it needn't be nearer the real one than the gap without."], "caution": "Some of these results are doubtful; see the notes after them.", "values": {"refractive_index_at_long_wavelengths": 2.64, "electronic_permittivity": 7.01, "refractive_index_at_589_nm": 2.86, "refractive_index_at_589_nm_by_polarisation": {"across c": 2.9, "along c": 2.79}, "birefringence_at_long_wavelengths": 0.471, "birefringence_at_589_nm": 0.117, "abbe_number": null, "onset_of_direct_absorption_at_1_per_μm_eV": 1.92, "onset_above_band_gap_eV": 0.16, "onset_of_direct_absorption_at_10_per_μm_eV": 1.92, "direct_absorption_at_589_nm_per_μm": 50, "efficiency_of_an_ideal_solar_cell_0.5_μm_thick_by_direct_absorption_percent": 22.0}, "structure": {"cell": {"a": 4.136, "c": 30.989}, "sites": [["Yb", "6c", 0, 0, 0.3823], ["S", "3a", 0, 0, 0], ["I", "6c", 0, 0, 0.2224]], "relaxed_in": "r²SCAN+rVV10", "starting_structure": "a calculated one from the Alexandria database"}, "ground_state": {"method": "r²SCAN+rVV10", "program": "dft", "energy_above_hull_meV_per_atom": 44, "magnetic_order": "none"}, "notes_on_the_results": {"notes": ["The shift to HSE06's gap, of 1.73 eV, is probably set by d or f levels. It would then be false for the other transitions, and this spectrum far from the real one.", "Every transition is moved up by 1.73 eV, which makes the least direct gap 1.92 eV, as in HSE06. The band gap in HSE06 is 1.76 eV, and without phonons nothing is absorbed between the two.", "The transition across r²SCAN+rVV10's least direct gap, at the zone-boundary point k = (0.5, 0, 0.5), is weak: its Kane energy 2|p|²/m is 0.17 eV, as a mean over polarisations (0.25 across c and 0.00 along c). No transition at that point up to 3.0 eV higher has a mean Kane energy of 1 eV. But absorption is strong just above that gap, so the transition across the least direct gap doesn't describe the edge.", "The polarisations' onsets lie close together: their spread, from where one reaches 1 per μm to where all do, is 0.03 eV.", "Up to 9 eV, the mean ε₂, smoothed by 0.1 eV, has peaks of 15 at 2.0 eV and 3.2 at 6.4 eV.", "Light of 589 nm lies above the direct gap, so the index there is the real part of a complex one, which we haven't tested and which can change fast with the wavelength. The mean index doesn't rise from 656 nm to 486, where it is 4.46 and 1.89, so it has no Abbe number.", "The mean indices, the absorption, its onsets and the efficiency are from n and k averaged over the three principal polarisations, whose permittivities are the eigenvalues of the complex tensor. The electronic permittivity is the mean of those eigenvalues in the static limit, and so needn't be the mean index squared. At 589 nm the three polarisations have indices of 2.79, 2.90 and 2.90, and coefficients 4πk/λ of 15, 68 and 68 per μm. Where the polarisations differ much, a real film or powder can be far from their mean, depending on its grains' size and orientation. Strong transitions at lower photon energies push at least one polarisation's ε₁ near or below zero there. Local fields and those transitions' lifetimes would move and weaken that resonance, so the values at this wavelength are only rough.", "Sunlight (AM1.5G) offers 20.9 mA/cm² above the band gap of 1.76 eV, of which a film 500 nm thick on a mirror, with no reflection at its front, absorbs 16.5 by direct transitions. With only the radiative loss of a perfect absorber with that gap, a film's efficiency would be 22.0%. That is as uncertain as the absorption near the edge.", "The shift exceeds the gap that it corrects, so the strength of the absorption near the edge is uncertain. Local fields would lower the index and the absorption most for light polarised perpendicular to its layers. In our tests on four layered semiconductors, that index less the one within the layers was 0.2 to 0.6 too high, so a large birefringence may be half the real one, and a small one many times too small or of the wrong sign. If p, d or f levels of I form a band edge, spin–orbit coupling mixes them, which can brighten a weak or forbidden transition, though not one that parity forbids. r²SCAN+rVV10 misplaces the f levels of Yb, so the transitions from or to them are unreliable.", "Spin–orbit coupling, which is left out, narrows the least direct gap by 0.58 eV, and may move the onsets by as much. A solar cell's efficiency could be far from this one."]}, "run_times": {"this_property": ["HSE06 single point with band energies (5 atoms, 100 k-points, bands at 2 k-points): 51 s on 16 vCPUs (Intel Xeon).", "r²SCAN+rVV10 single point with independent-particle optics (5 atoms, 338 k-points, 169-point k-mesh for the optics, 82 bands, k·p interpolation between the k-points): 40 s on 4 vCPUs (Intel Xeon).", "r²SCAN+rVV10 single point with independent-particle optics (5 atoms, 338 k-points, 1 k-point for the optics, 18 empty bands): 31 s on 4 vCPUs (Intel Xeon).", "Together these used 18 vCPU-minutes."]}}